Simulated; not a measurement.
{"formula": "Ag5F", "space_group": "Cmmm", "property": "Bader charges", "method": {"name": "r²SCAN, with Bader's analysis of the density", "program": "our DFT code", "known_error": "In our tests on over 100 crystals, our DFT code's and VASP's mean charges of an element differed by 0.01 e in the median, and by about 0.3 e at most, in perchlorates, where our DFT code's match a calculation with all the electrons."}, "notes": ["Sites are numbered by element in the order of the structure's list, and are given only where an element's atoms differ by 0.05 e or more.", "A Bader charge is not an oxidation state: in a salt it's usually smaller, and in an alloy it also counts how the atoms share the space.", "Our own script averages the atoms' charges, and gives any maximum of the density on a bond between two like atoms of a non-metal or metalloid to those atoms.", "Electrons between the atoms, as in an electride, count as an atom's unless the density has a maximum there."], "structure": {"cell": {"a": 4.865, "b": 13.767, "c": 2.909}, "sites": [["Ag", "2a", 0, 0, 0], ["Ag", "4i", 0, 0.3613, 0], ["Ag", "4j", 0, 0.1844, 0.5], ["F", "2c", 0.5, 0, 0.5]], "relaxed_in": "r²SCAN", "starting_structure": "a calculated one from the Alexandria database"}, "values": {"mean_charges_e": {"Ag": 0.15, "F": -0.76}, "charges_of_unlike_sites_e": {"Ag1": 0.23, "Ag2": 0.26, "Ag3": 0.01}, "mean_basin_volumes_Å3": {"Ag": 17.3, "F": 10.8}}, "ground_state": {"method": "r²SCAN", "program": "our DFT code", "energy_above_hull_meV_per_atom": 87, "magnetic_order": "none"}, "run_times": {"this_property": ["Our DFT code, r²SCAN single point with Bader charges (6 atoms, 880 k-points): 28 s on 4 vCPUs (Intel Xeon)."]}}